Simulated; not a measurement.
{"material": "amorphous SiO₂/largely crystalline HfO₂ with an oxide layer of 75% Rb and 25% Ta", "family": "dipole layers between amorphous silica and largely crystalline hafnia", "design": {"dopant": "Ta", "codopant": "Rb", "share": 75}, "added_cations_1e14_per_cm2": {"Rb": 5.44, "Ta": 1.81}, "method": "Learned potentials made this structure. NEP89 quenched the two films, and PET-MAD relaxed them, and then, with every mass set to 25 u, melted the middle of the stack at 5000 K, held it at 3200 K for 4.5 ps, cooled it to 1400 K in 9 ps and then to 100 K, and relaxed it. r²SCAN at 500 eV (PAW, Γ point, dipole correction) then relaxed it for up to 12 steps, towards 0.12 eV/Å. Atoms tagged 0 stayed where the potentials put them, and those tagged 2 moved as one body. The undoped stacks' and crystalline oxides' values were calculated beforehand in the DFT code, with the same PAW files. A threshold shift is the vacuum step of a blank, which is the same stack with a layer of HfO₂, less this stack's.", "check_against_measurements": "This method missed its check: for six elements, differences between mean shifts were 0.32 V off, where 0.25 was allowed and predicting no change gives 0.44. That supports a large change's direction, and not its size. The other quantities are unchecked. No measured shift was compared for Rb.", "limits": "There is no silicon channel, gate metal or fixed charge, and the layer was put at the interface by hand. The potentials have no explicit long-range electrostatics. PET-MAD's energies favour large dipoles more than r²SCAN's do, so it probably exaggerates differences between layers. The slab's free faces can set its gap. The melt's height is fixed by an assumed volume for each oxide, which the added thickness mostly repeats.", "note": "This is one small glass. Its step scatters from glass to glass by 0.6 to 1.2 V, depending on the layer, so only the mean of many is a prediction. A state's shares are as the DFT code divides it among the atoms, and another division would give other shares.", "zero_of_the_shifts": "The blank only adds HfO₂ to HfO₂, which should shift nothing, yet its vacuum step lies 0.26 ± 0.05 V from that of the stack with no layer, for an unknown cause. So the zero of these shifts is unsure by about that much, and those from the blank were mostly more negative than the measured ones.", "threshold_shift_of_all_cells_V": {"mean": -1.514, "standard_error": 0.102, "cells": 122, "mean_from_the_stack_with_no_layer": -1.242}, "r2SCAN": {"vacuum_step_hafnia_less_silica_eV": -1.845, "slab_gap_eV": 2.686, "highest_filled_state_shares": {"O": 0.94, "Si": 0.06, "Hf": 0.0, "Rb": 0.0, "Ta": 0.0}, "lowest_empty_state_shares": {"O": 0.39, "Si": 0.0, "Hf": 0.37, "Rb": 0.01, "Ta": 0.23}, "threshold_shift_V": 0.352, "largest_force_left_eV_per_angstrom": 0.488, "dopants": {"Rb": {"effective_coordination_number": 6.19, "oxygen_bond_angstrom": 2.956, "share_of_its_oxygens_on_Si": 0.63, "share_of_its_oxygens_on_Hf": 0.3}, "Ta": {"effective_coordination_number": 4.41, "oxygen_bond_angstrom": 1.906, "share_of_its_oxygens_on_Si": 0.0, "share_of_its_oxygens_on_Hf": 0.78}}, "Si_O_Si_bridges": 46, "oxygens_on_one_Si": 4, "O_O_bonds": 0}, "HSE06_on_that_structure": {"vacuum_step_hafnia_less_silica_eV": -1.944, "slab_gap_eV": 3.794}, "structure_from_the_learned_potentials": {"cell_angstrom": [10.5, 10.5, 30.0], "elements": "O Si Si O O Si Si O O Si O O Si O O O O O Si O O O O O O O O O Si O O Si O O O Si Si O O O Si O O O Si O O Si O O Si Si Si O Si O O O O Si O O Si Si Si O Si Si O O O O Hf Hf O Hf Hf O O O Hf Hf O O O O O O O O O O Hf O O O Hf Hf Hf O O O O O O Hf O Hf O O O O O O O O O Hf Hf Hf O O O Hf O O O Hf O O Hf Hf Hf O O Hf O O Hf O O Hf O Hf O O Rb O Rb O O Ta O Rb Ta Rb Rb Rb O O", "tags": "1000101111101001001100001010101011101111000010000101110001101010001001101211121122121222121222211212211122211212112222212111111212112122221111221111111111111111", "positions_angstrom": [[10.094, 10.378, 10.388], [2.773, 7.508, 6.32], [5.548, 6.995, 7.124], [3.584, 1.217, 8.065], [3.3, 2.399, 12.403], [3.217, 6.475, 8.831], [0.077, 4.762, 10.738], [4.996, 9.65, 9.175], [5.313, 1.86, 9.896], [3.782, 0.836, 12.037], [8.404, 2.488, 9.396], [2.497, 7.604, 7.92], [2.893, 3.765, 11.55], [8.548, 8.969, 6.162], [0.393, 4.509, 6.899], [5.42, 0.61, 12.191], [6.854, 7.806, 7.636], [10.115, 5.268, 9.262], [4.344, 0.545, 9.321], [3.116, 6.687, 10.446], [9.142, 8.653, 8.733], [6.147, 5.694, 6.363], [2.276, 0.732, 5.933], [8.913, 0.657, 7.7], [3.08, 5.071, 12.524], [10.33, 0.14, 5.555], [7.877, 10.088, 12.326], [8.212, 4.478, 7.606], [9.526, 9.968, 11.939], [4.796, 1.503, 5.783], [9.252, 4.048, 11.365], [2.027, 4.667, 6.853], [1.438, 8.293, 12.511], [7.577, 2.125, 11.92], [3.235, 0.553, 10.564], [0.05, 9.358, 9.153], [5.352, 3.463, 9.73], [10.281, 0.116, 13.143], [3.146, 10.315, 13.121], [9.521, 8.301, 11.825], [6.69, 4.342, 7.063], [7.545, 0.778, 5.439], [4.416, 7.71, 6.168], [2.776, 3.269, 6.443], [6.928, 0.662, 11.58], [5.593, 3.934, 8.206], [2.401, 5.958, 5.885], [9.656, 5.201, 7.714], [9.346, 6.672, 7.104], [6.656, 4.047, 10.538], [8.824, 0.057, 6.167], [3.935, 6.413, 11.884], [0.465, 7.683, 11.415], [0.848, 8.159, 9.92], [1.202, 10.078, 6.26], [2.55, 5.073, 8.341], [4.798, 6.534, 8.485], [0.381, 6.08, 11.618], [3.952, 3.963, 10.34], [6.364, 1.635, 6.196], [5.446, 6.091, 11.783], [6.475, 1.238, 7.778], [8.014, 3.204, 10.787], [3.366, 1.736, 6.55], [7.773, 1.135, 8.762], [0.888, 9.844, 7.851], [2.672, 8.757, 13.448], [8.456, 7.984, 7.428], [6.737, 3.186, 5.951], [2.318, 8.662, 14.981], [7.335, 0.255, 10.038], [1.851, 8.677, 5.667], [4.562, 3.092, 20.436], [4.578, 2.137, 24.135], [8.056, 1.524, 19.112], [8.051, 3.102, 20.466], [1.111, 8.386, 20.421], [2.827, 0.989, 24.559], [9.857, 1.979, 20.615], [6.418, 5.898, 17.061], [2.825, 10.055, 23.032], [6.33, 10.053, 23.03], [7.895, 3.89, 18.464], [4.578, 3.39, 22.553], [8.119, 9.564, 18.874], [6.33, 8.68, 24.5], [9.828, 8.679, 24.511], [8.089, 8.642, 22.549], [4.468, 6.959, 18.834], [2.826, 6.241, 24.56], [6.286, 9.758, 20.852], [4.578, 0.666, 22.744], [9.825, 4.8, 23.036], [8.077, 5.918, 22.74], [6.329, 0.988, 24.558], [2.834, 9.778, 20.902], [8.097, 8.268, 20.38], [4.577, 7.388, 24.132], [2.842, 5.762, 19.377], [1.07, 8.642, 22.549], [8.08, 3.392, 22.552], [9.873, 9.777, 20.866], [2.845, 7.237, 20.783], [6.275, 1.969, 20.655], [1.077, 0.669, 22.743], [2.824, 4.801, 23.038], [4.576, 5.915, 22.746], [1.076, 3.09, 20.419], [6.409, 4.509, 20.797], [6.329, 3.43, 24.506], [4.489, 1.664, 18.909], [8.08, 0.669, 22.74], [1.127, 9.72, 18.886], [8.11, 6.589, 19.05], [1.076, 3.391, 22.556], [2.823, 8.681, 24.5], [6.327, 6.24, 24.559], [8.08, 2.136, 24.134], [6.327, 4.802, 23.035], [6.177, 5.777, 19.113], [4.579, 8.64, 22.549], [4.487, 4.46, 18.956], [1.222, 6.972, 18.857], [6.203, 0.47, 19.198], [7.951, 3.527, 15.784], [6.575, 1.089, 17.089], [9.736, 4.506, 20.754], [8.079, 7.388, 24.131], [1.201, 4.466, 18.954], [9.823, 3.428, 24.51], [9.92, 0.46, 19.187], [2.812, 0.544, 19.336], [1.074, 7.389, 24.133], [2.834, 4.506, 20.951], [9.824, 6.236, 24.561], [9.828, 10.05, 23.034], [9.827, 0.985, 24.561], [1.075, 5.916, 22.745], [4.569, 8.368, 20.421], [9.914, 7.274, 20.609], [1.159, 1.684, 18.866], [10.046, 5.814, 19.137], [2.827, 3.43, 24.511], [1.077, 2.135, 24.138], [3.788, 7.659, 12.962], [9.511, 1.187, 17.054], [4.68, 8.188, 16.286], [2.811, 1.983, 20.77], [6.206, 4.276, 13.483], [6.271, 7.255, 20.569], [1.366, 3.78, 10.941], [7.999, 2.228, 17.228], [9.78, 5.652, 17.106], [6.73, 7.951, 10.484], [8.081, 5.373, 16.36], [8.88, 9.203, 15.134], [1.343, 1.006, 15.042], [0.897, 6.147, 14.69], [8.216, 6.316, 14.858], [4.512, 9.687, 18.859]]}, "structure_after_r2SCAN": {"cell_angstrom": [10.5, 10.5, 30.0], "elements": "O Si Si O O Si Si O O Si O O Si O O O O O Si O O O O O O O O O Si O O Si O O O Si Si O O O Si O O O Si O O Si O O Si Si Si O Si O O O O Si O O Si Si Si O Si Si O O O O Hf Hf O Hf Hf O O O Hf Hf O O O O O O O O O O Hf O O O Hf Hf Hf O O O O O O Hf O Hf O O O O O O O O O Hf Hf Hf O O O Hf O O O Hf O O Hf Hf Hf O O Hf O O Hf O O Hf O Hf O O Rb O Rb O O Ta O Rb Ta Rb Rb Rb O O", "tags": "1000101111101001001100001010101011101111000010000101110001101010001001101211121122121222121222211212211122211212112222212111111212112122221111221111111111111111", "positions_angstrom": [[10.061, 10.427, 10.324], [2.773, 7.508, 6.32], [5.548, 6.995, 7.124], [3.584, 1.217, 8.065], [3.271, 2.412, 12.388], [3.217, 6.475, 8.831], [0.044, 4.783, 10.748], [4.983, 9.645, 9.198], [5.292, 1.867, 9.903], [3.738, 0.837, 12.017], [8.38, 2.492, 9.404], [2.497, 7.604, 7.92], [2.862, 3.779, 11.532], [8.548, 8.969, 6.162], [0.393, 4.509, 6.899], [5.378, 0.61, 12.188], [6.854, 7.806, 7.636], [10.115, 5.268, 9.262], [4.336, 0.54, 9.318], [3.148, 6.67, 10.449], [9.142, 8.653, 8.733], [6.147, 5.694, 6.363], [2.276, 0.732, 5.933], [8.913, 0.657, 7.7], [3.046, 5.077, 12.525], [10.33, 0.14, 5.555], [7.862, 10.115, 12.31], [8.212, 4.478, 7.606], [9.505, 10.047, 11.872], [4.796, 1.503, 5.783], [9.228, 4.056, 11.364], [2.027, 4.667, 6.853], [1.371, 8.228, 12.677], [7.524, 2.134, 11.903], [3.206, 0.57, 10.54], [0.05, 9.358, 9.153], [5.342, 3.466, 9.724], [10.298, 0.2, 13.039], [3.066, 10.33, 13.082], [9.508, 8.369, 11.819], [6.69, 4.342, 7.063], [7.545, 0.778, 5.439], [4.416, 7.71, 6.168], [2.776, 3.269, 6.443], [6.89, 0.666, 11.564], [5.593, 3.934, 8.206], [2.401, 5.958, 5.885], [9.656, 5.201, 7.714], [9.346, 6.672, 7.104], [6.633, 4.07, 10.533], [8.824, 0.057, 6.167], [3.941, 6.406, 11.895], [0.452, 7.719, 11.473], [0.877, 8.219, 9.992], [1.202, 10.078, 6.26], [2.55, 5.073, 8.341], [4.798, 6.534, 8.485], [0.337, 6.111, 11.615], [3.945, 3.979, 10.348], [6.364, 1.635, 6.196], [5.451, 6.047, 11.949], [6.475, 1.238, 7.778], [7.984, 3.219, 10.791], [3.366, 1.736, 6.55], [7.773, 1.135, 8.762], [0.888, 9.844, 7.851], [2.678, 8.774, 13.487], [8.456, 7.984, 7.428], [6.737, 3.186, 5.951], [2.522, 8.647, 15.042], [7.308, 0.256, 10.029], [1.851, 8.677, 5.667], [4.774, 2.072, 19.648], [4.801, 1.113, 23.34], [8.264, 0.577, 18.337], [8.245, 2.1, 19.702], [1.313, 7.387, 19.622], [3.05, -0.036, 23.764], [10.098, 0.982, 19.826], [6.452, 4.831, 16.244], [3.048, 9.03, 22.237], [6.554, 9.028, 22.235], [7.931, 2.945, 17.778], [4.801, 2.366, 21.758], [8.338, 8.612, 18.015], [6.553, 7.656, 23.705], [10.051, 7.655, 23.716], [8.312, 7.618, 21.754], [4.682, 5.96, 18.067], [3.049, 5.217, 23.766], [6.554, 8.747, 20.049], [4.801, -0.359, 21.95], [10.048, 3.775, 22.241], [8.3, 4.893, 21.946], [6.552, -0.036, 23.763], [3.065, 8.76, 20.078], [8.332, 7.359, 19.547], [4.8, 6.363, 23.337], [3.083, 4.772, 18.624], [1.293, 7.617, 21.754], [8.303, 2.368, 21.757], [10.042, 8.781, 20.062], [3.064, 6.235, 20.016], [6.478, 0.95, 19.894], [1.3, -0.356, 21.948], [3.047, 3.776, 22.244], [4.799, 4.89, 21.951], [1.332, 2.057, 19.637], [6.607, 3.508, 20.038], [6.552, 2.405, 23.712], [4.71, 0.675, 18.105], [8.303, -0.356, 21.945], [1.306, 8.729, 18.131], [8.388, 5.566, 17.871], [1.3, 2.366, 21.761], [3.046, 7.656, 23.705], [6.551, 5.215, 23.764], [8.303, 1.111, 23.339], [6.551, 3.777, 22.24], [6.375, 4.729, 18.271], [4.802, 7.616, 21.754], [4.701, 3.451, 18.178], [1.464, 5.973, 18.056], [6.433, -0.487, 18.39], [8.145, 2.798, 15.14], [6.795, 0.193, 16.303], [9.946, 3.503, 19.957], [8.302, 6.363, 23.336], [1.478, 3.454, 18.209], [10.046, 2.403, 23.715], [10.139, -0.466, 18.364], [3.043, -0.49, 18.486], [1.297, 6.364, 23.338], [3.076, 3.477, 20.176], [10.048, 5.212, 23.766], [10.051, 9.025, 22.239], [10.05, -0.04, 23.766], [1.298, 4.892, 21.95], [4.824, 7.357, 19.616], [10.071, 6.281, 19.738], [1.407, 0.699, 18.052], [10.326, 4.769, 18.34], [3.05, 2.406, 23.716], [1.3, 1.11, 23.343], [3.78, 7.713, 12.887], [9.725, 0.392, 16.358], [5.146, 7.462, 15.451], [3.041, 0.932, 19.96], [5.82, 3.868, 13.485], [6.593, 6.254, 19.66], [1.337, 3.8, 10.945], [8.171, 1.397, 16.457], [10.167, 4.367, 16.396], [6.709, 7.902, 10.5], [8.347, 4.637, 15.869], [9.032, 8.635, 14.699], [1.342, 1.37, 14.812], [1.175, 6.01, 14.685], [8.577, 5.805, 14.568], [4.784, 8.686, 18.083]]}, "run_times": ["melt and quench of 2 cells with the learned potential PET-MAD, 64 runs (160 atoms): 2,483 to 6,581 s each on 4 vCPUs (AMD EPYC, Intel Xeon).", "r²SCAN relaxation, 122 runs (160 atoms): 119 to 1,539 s each on 16 vCPUs (AMD EPYC, Intel Xeon).", "HSE06 single point, 3 runs (160 atoms): 380 to 467 s each on 16 vCPUs (AMD EPYC)."]}